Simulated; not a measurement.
{"material": "amorphous Si₇₆Zr₂₄ oxynitride with 68% N", "family": "silicate glasses and oxynitrides", "design": {"base": "Si", "second": "Zr", "second_percent": 24, "third": null, "third_percent": 0, "fourth": null, "fourth_percent": 0, "nitrogen": 68}, "nominal_atomic_percent": {"N": 40.72, "O": 19.16, "Si": 30.49, "Zr": 9.63}, "method": "One cell of this glass, which learned potentials quenched from the melt and DFT then relaxed. One cell's values scatter about the glass's. Springs kept the hot anions from pairing. So fast a quench leaves more disorder than a real glass has, and the composition may really crystallise or unmix. VASP then calculated the cells in r²SCAN+rVV10 at one k-point, without spin. A cell counts as relaxed if no force is over 0.15 eV/Å. A learned potential proposes how the ions follow a strain or a field, and directions in which it slides are pinned. That can leave one cell's modulus a fifth too high. The moduli are Voigt's averages, an upper bound. Neighbours are counted within 1.32 times the cation's usual distance to its three nearest anions, and their means are over the cations. The mean bond length averages each kind of bond's median. The formation energy is from the elements' crystals and molecules, whose runs had their own cutoff and k-meshes, with no correction. The electrons' responses are plain r²SCAN's. The spectrum is of independent electrons on a finer mesh, with the empty bands raised by HSE06's shift. Tauc's line is fitted where α is 30,000 to 200,000 per cm, and no gap is given where it ends well below the cells' lowest transitions. The index is at 633 nm, from ε∞ in a finite field, with that spectrum's dispersion.", "check_against_measurements": {"summary": "Against measurements on dense films and bulk glasses of oxides and oxynitrides, this method's mean error, and its root-mean-square error in a change, were: density 1% low and 5% (45 cases); Young's modulus 18% low and 21% (29 cases); index 1% high and 3% (34 cases); dielectric constant κ 3% low and 37% (76 cases); Tauc gap 13% low and 23% (31 cases, and 1 with no value). Over amorphous materials of all sorts, they were 1% high and 2% for 50 bond lengths, and 1% high and 13% for 53 coordination numbers. No formation energy or thermal conductivity was compared.", "properties": {"density": {"bar": "met", "least_change_taken_as_resolved": "12%"}, "Young's modulus": {"bar": "missed, with an error in a change of 21% (23% among films), against a bar of 11% and 64% for predicting no change", "least_change_taken_as_resolved": "26%"}, "refractive index": {"bar": "missed, with an error in a change of 4.1% among films, against a bar of 3.5% and 19% for predicting no change", "least_change_taken_as_resolved": "7%"}, "dielectric constant κ": {"bar": "missed, with an error in a change of 37% (45% among films), against a bar of 15% and 90% for predicting no change", "least_change_taken_as_resolved": "45%"}, "Tauc gap": {"bar": "missed, with an error in a change of 23%, against a bar of 9% and 39% for predicting no change", "least_change_taken_as_resolved": "26%"}, "mean bond length": {"bar": "missed, with an error in a change of 2.7% among films, against a bar of 2% and 22% for predicting no change", "least_change_taken_as_resolved": "4%"}, "mean coordination number": {"bar": "missed, with an error in a change of 13% (15% among films), against a bar of 10% and 69% for predicting no change", "least_change_taken_as_resolved": "17%"}}}, "atoms_in_the_cell": {"N": 42, "O": 19, "Si": 31, "Zr": 10}, "density_g_per_cm3": 3.596, "youngs_modulus_gpa": 191.637, "mean_coordination": 4.537, "mean_bond_length_angstrom": 1.876, "formation_energy_ev_per_atom": -1.75, "static_dielectric_constant": 10.751, "refractive_index": 2.085, "tauc_gap_ev": 3.893, "bulk_modulus_gpa": 135.464, "shear_modulus_gpa": 75.793, "electronic_dielectric_constant": 4.177, "hse06_gap_between_levels_at_gamma_ev": 3.237, "failures": [], "structure_from_the_learned_potential": {"cubic_cell_side_angstrom": 10.775, "positions_angstrom": {"N": [[1.105, 3.253, 4.375], [1.104, 10.047, 9.956], [4.228, 5.135, 0.859], [5.541, 7.237, 0.385], [7.8, 6.039, 8.058], [3.649, 4.686, 6.123], [0.532, 10.184, 1.898], [5.757, 6.247, 4.864], [0.153, 7.479, 0.91], [5.799, 0.418, 3.221], [8.433, 0.878, 2.081], [3.034, 6.836, 5.179], [3.603, 10.02, 0.036], [3.883, 0.262, 5.441], [0.954, 1.783, 6.706], [0.279, 4.64, 10.573], [8.878, 0.178, 7.8], [9.455, 10.573, 10.655], [2.113, 2.991, 9.278], [3.114, 7.503, 2.315], [0.213, 6.742, 6.108], [2.968, 0.571, 8.343], [5.033, 5.881, 8.769], [8.001, 8.981, 2.822], [3.139, 10.582, 2.736], [1.942, 3.725, 1.677], [8.175, 7.818, 10.472], [6.731, 10.109, 0.772], [9.398, 1.786, 4.659], [6.404, 4.294, 6.81], [4.696, 8.75, 4.109], [7.704, 1.716, 9.738], [1.705, 8.927, 4.346], [10.376, 6.799, 9.04], [4.474, 2.375, 7.426], [5.383, 2.568, 5.089], [6.569, 0.625, 6.438], [6.485, 4.272, 9.977], [4.457, 2.59, 2.315], [7.408, 8.202, 5.458], [9.689, 3.688, 2.617], [0.466, 4.408, 7.277]], "O": [[8.768, 4.491, 5.072], [8.509, 2.89, 7.446], [8.769, 8.399, 7.891], [0.334, 5.462, 3.522], [2.953, 8.872, 8.205], [3.664, 4.875, 3.461], [0.633, 1.848, 0.537], [6.447, 1.868, 0.928], [2.004, 6.308, 8.014], [9.928, 8.759, 4.634], [5.275, 8.305, 6.733], [7.259, 2.786, 3.489], [10.378, 2.194, 8.954], [2.823, 7.259, 10.582], [6.295, 9.181, 9.091], [0.583, 9.379, 6.783], [4.687, 2.051, 10.041], [1.03, 0.58, 4.501], [8.69, 6.537, 3.74]], "Si": [[8.679, 7.142, 8.969], [0.46, 8.309, 5.488], [4.886, 3.64, 6.389], [3.106, 7.98, 3.936], [3.617, 4.03, 2.051], [5.016, 1.227, 6.22], [9.485, 5.074, 3.713], [0.293, 0.278, 0.381], [4.178, 5.633, 4.807], [0.431, 6.076, 7.694], [5.716, 7.933, 5.192], [4.372, 10.397, 3.937], [6.484, 5.023, 8.367], [3.91, 6.852, 0.988], [1.269, 3.335, 0.062], [6.564, 8.548, 10.58], [2.757, 10.027, 9.354], [0.228, 6.241, 10.566], [6.325, 2.613, 10.264], [0.783, 2.911, 8.031], [3.515, 2.091, 8.807], [7.932, 0.703, 0.361], [8.878, 1.726, 8.49], [1.516, 10.36, 3.308], [8.509, 8.171, 4.171], [8.811, 2.226, 3.089], [5.666, 2.234, 3.417], [0.299, 1.954, 5.104], [0.695, 3.884, 2.854], [5.374, 5.576, 10.438], [7.217, 10.42, 2.469]], "Zr": [[2.044, 8.774, 1.002], [9.403, 8.784, 1.16], [2.126, 0.034, 6.536], [3.733, 7.085, 7.649], [7.587, 5.908, 5.935], [1.554, 5.0, 5.529], [7.118, 9.609, 7.315], [4.586, 0.62, 1.148], [7.668, 2.381, 5.783], [10.174, 9.713, 8.567]]}}, "structure_relaxed_by_dft": {"cubic_cell_side_angstrom": 10.73, "positions_angstrom": {"N": [[1.101, 3.252, 4.399], [1.118, 10.04, 9.952], [4.097, 5.063, 0.763], [5.299, 7.208, 0.284], [7.901, 5.939, 8.067], [3.65, 4.673, 6.088], [0.508, 10.242, 1.925], [5.759, 6.214, 4.892], [0.123, 7.555, 0.983], [5.774, 0.427, 3.214], [8.399, 0.858, 2.049], [3.028, 6.803, 5.123], [3.614, 9.875, 0.058], [3.87, 0.266, 5.406], [0.946, 1.777, 6.727], [0.429, 4.772, 10.53], [8.892, 0.156, 7.735], [9.387, 10.516, 10.577], [2.102, 2.944, 9.254], [3.035, 7.466, 2.267], [0.184, 6.726, 6.094], [3.013, 0.508, 8.306], [5.061, 5.868, 8.643], [7.91, 8.935, 2.842], [3.112, 10.519, 2.714], [1.934, 3.647, 1.705], [8.034, 7.708, 10.491], [6.659, 10.043, 0.778], [9.367, 1.77, 4.62], [6.424, 4.272, 6.774], [4.702, 8.7, 4.04], [7.636, 1.676, 9.641], [1.71, 8.905, 4.323], [10.467, 6.927, 9.066], [4.454, 2.364, 7.394], [5.378, 2.562, 5.065], [6.569, 0.631, 6.415], [6.409, 4.242, 9.938], [4.455, 2.559, 2.274], [7.411, 8.158, 5.479], [9.671, 3.676, 2.596], [0.426, 4.41, 7.269]], "O": [[8.765, 4.484, 5.025], [8.508, 2.869, 7.372], [8.704, 8.361, 7.964], [0.367, 5.45, 3.51], [2.941, 8.732, 8.232], [3.728, 4.858, 3.398], [0.549, 1.899, 0.535], [6.435, 1.826, 0.904], [2.045, 6.231, 7.912], [9.903, 8.763, 4.604], [5.231, 8.347, 6.665], [7.238, 2.784, 3.432], [10.302, 2.218, 8.951], [2.356, 7.013, 10.59], [6.224, 9.163, 9.058], [0.618, 9.335, 6.758], [4.653, 1.993, 10.013], [1.048, 0.6, 4.542], [8.677, 6.535, 3.711]], "Si": [[8.708, 7.076, 9.03], [0.465, 8.282, 5.464], [4.89, 3.634, 6.375], [3.102, 7.946, 3.882], [3.594, 3.973, 2.022], [5.011, 1.213, 6.195], [9.463, 5.077, 3.656], [0.243, 0.321, 0.378], [4.186, 5.599, 4.761], [0.434, 6.087, 7.707], [5.722, 7.906, 5.155], [4.356, 10.349, 3.916], [6.528, 4.985, 8.332], [3.702, 6.748, 0.927], [1.255, 3.375, 0.067], [6.443, 8.48, 10.528], [2.765, 9.933, 9.331], [0.646, 6.39, 10.556], [6.286, 2.581, 10.199], [0.759, 2.914, 8.033], [3.49, 2.053, 8.765], [7.875, 0.687, 0.327], [8.843, 1.702, 8.422], [1.5, 10.37, 3.328], [8.483, 8.158, 4.169], [8.79, 2.211, 3.048], [5.65, 2.233, 3.392], [0.287, 1.963, 5.133], [0.703, 3.855, 2.861], [5.262, 5.537, 10.323], [7.176, 10.382, 2.47]], "Zr": [[1.934, 8.85, 1.094], [9.282, 8.729, 1.156], [2.131, 0.027, 6.513], [3.754, 7.025, 7.483], [7.639, 5.89, 5.936], [1.533, 4.976, 5.548], [7.101, 9.573, 7.31], [4.602, 0.576, 1.114], [7.638, 2.389, 5.728], [10.173, 9.644, 8.545]]}}, "run_times": ["melt and quench on the learned potential PET-MAD-S 1.6 (with VASP's single points, to correct its pressure), 6 runs (100 to 102 atoms): 6,027 to 6,650 s each on 4 vCPUs (AMD EPYC).", "r²SCAN+rVV10 relaxation in VASP, 6 runs (100 to 102 atoms): 252 to 966 s each on 16 vCPUs (AMD EPYC).", "r²SCAN response to a field in VASP, 4 runs (100 to 102 atoms): 755 to 1,667 s each on 16 vCPUs (AMD EPYC, Intel Xeon).", "r²SCAN+rVV10 force constants in VASP, 4 runs (100 to 102 atoms): 371 to 671 s each on 16 vCPUs (AMD EPYC).", "r²SCAN+rVV10 elastic constants in VASP, 6 runs (100 to 102 atoms): 619 to 1,012 s each on 16 vCPUs (AMD EPYC).", "HSE06 levels in VASP, 4 runs (100 to 102 atoms): 94 to 198 s each on 16 vCPUs (AMD EPYC, Intel Xeon).", "r²SCAN optical spectrum in VASP, 4 runs (100 to 102 atoms): 404 to 729 s each on 16 vCPUs (AMD EPYC)."]}